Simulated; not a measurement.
{"fragment": "CH3CCHNCH3", "formula": "C4H7N", "face": "θ-CuAl₂(101)", "about": "Part of a network of reactions for the thermal atomic layer deposition of CuAl2 on itself. The slab was cut from the crystal at rev-vdW-DF2's lattice (a = 6.044, c = 4.870 Å), and is 6.3 Å thick, with its lowest 42% of atoms held and Al and Cu outermost. In rev-vdW-DF2 its surface energy is 20% above that of the lowest face that was tried, (001), at chemical potentials midway between those of the film's equilibria with its two neighbouring solids. In rev-vdW-DF2's tests of this slab with Cl, CO and an adatom, a finer k-mesh than the energies' moved an energy of adsorption by up to 0.03 eV (2.5%), a wider cell (where the site was the same) by 0.01 eV (1.1%), and more held layers by 0.11 eV (10.4%), where the percentages are of those energies' mean size. By rev-vdW-DF2's static energies this ending would take up more Al even at the film's Al-poor limit, so a lone fragment here binds to a face that would probably be partly covered. The film is taken to be this form of the crystal, though it may grow in another, or be amorphous.", "method": "Plane-wave PAW DFT. rev-vdW-DF2 made the structures and vibrations, from starts that learned potentials proposed, and r²SCAN+rVV10, optB88-vdW and RPBE are single points on those structures. optB88-vdW is close kin to rev-vdW-DF2, so their agreement shows little, and RPBE has no dispersion, so it binds large fragments too weakly. A star marks what is adsorbed. Each fragment is alone in its cell on a clean face, where a film that grows is crowded and rough. Energies are electronic, with no zero-point energy unless they say so. The slab is Al48Cu24, with its lowest 30 atoms held, in a cell of 1.41 nm² by 22.5 Å, with a dipole correction. Its k-mesh is 2×2 shifted for structures and 3×3 shifted for energies, which are extrapolated from a Gaussian smearing of 0.2 eV. Each energy had a search for lower electronic states. rev-vdW-DF2's also tested for a magnet, and the other methods have spin only where it found one. Free molecules and solids were relaxed in rev-vdW-DF2 too, in cells and meshes of their own, and each method has one cutoff for them and the slab. Atoms count as bonded within 1.22 times the sum of their covalent radii plus 0.1 Å, and hollows of different stacking aren't told apart. Wavenumbers are with the slab held still, so by the reduced mass the stretch of a bond to one of its atoms is too low, by up to about half where that atom is much the lighter.", "search": "The learned potential PET-MAD relaxed 112 starts, which were made by docking it at random sites. It then tried 96 changes to the lowest. Another learned potential relaxed 144 more starts. DFT relaxed 5 of the proposed structures.", "known_errors": ["Against 9 binding energies of H, O and small molecules on Ru, Rh and Ir, derived from measurements, the mean absolute error was 0.33 eV (29% of the mean size) in rev-vdW-DF2, 0.49 (43%) in r²SCAN+rVV10, 0.33 (29%) in optB88-vdW and 0.29 (25%) in RPBE. In rev-vdW-DF2, all of them were too strong. RPBE's error is mostly that of NH₃ and two alkanes, which it binds too weakly or not at all. In rev-vdW-DF2, 7 differences between them of over 0.2 eV (0.61 on average) were 25% off, and 100% had the right sign. So rev-vdW-DF2 missed our pass mark (0.2 eV and 25%, with differences under 50% off and 85% right in sign). Trends between faces are barely tested. No measured case had a halogen, a precursor or a large ligand, or was on Mo or a compound.", "A random 75 early fragments were searched again, about three times as hard and from another seed. In rev-vdW-DF2 that found a state over 0.1 eV lower (3% of a mean formation energy) in 6 of them, by at most 0.8 eV. The larger ones among them had had about 50 to 65 starts on PET-MAD, where later ones have 112."], "first_starts_that_became_something_else_on_PET-MAD": {"cyclo[C(CH3)CHN(CH3)]*": 1}, "formation_energy_eV": {"reaction": "4 CH4(g) + NH3(g) → CH3CCHNCH3* + 6 H2(g)", "rev-vdW-DF2": 3.5, "r²SCAN+rVV10": 3.89, "optB88-vdW": 3.39, "RPBE": 5.04, "range": "1.65 eV, 42% of their mean size (0.50 eV without RPBE)", "signs": "agree"}, "in_rev-vdW-DF2": {"bonded": "C to 1 Al and 1 Cu; N to 1 Al", "bonds_to_the_slab_Å": {"C5–Cu(s)": [2.03], "C5–Al(s)": [2.1], "N8–Al(s)": [1.89]}, "own_bonds_Å": {"C1–C5": 1.53, "C5–C6": 1.4, "C6–N8": 1.34, "N8–C9": 1.47}, "bader_charge_e": -1.26, "bader_charges_e": {"C1": 0.02, "C5": -0.7, "C6": 0.48, "N8": -1.42, "C9": 0.33}, "work_function_eV": {"clean": 4.6, "with_it": 4.05}, "d_band_centre_of_the_bonded_atoms_when_clean_eV": -3.3, "largest_move_of_a_slab_atom_Å": 0.83, "poses_and_their_eV_above_it_on_the_structures_mesh": [["C to 1 Al and 1 Cu; N to 1 Al", 0.0], ["C to 1 Al and 1 Cu; N to 1 Al", 0.03], ["C to 1 Al and 1 Cu; N to 1 Al", 0.09], ["C to 1 Al; N to 1 Al and 1 Cu", 0.35]], "structure_Å": "C1 0.00 0.00 2.07; H2 -0.88 0.23 1.45; H3 0.21 0.91 2.66; H4 -0.30 -0.80 2.77; C5 1.21 -0.41 1.23; C6 2.29 -0.88 1.99; H7 2.10 -1.16 3.04; N8 3.56 -1.02 1.59; C9 4.52 -1.64 2.51; H10 4.29 -1.34 3.55; H11 4.49 -2.74 2.45; H12 5.54 -1.31 2.27; Al(s) 0.72 -1.59 -0.43; Cu(s) 1.70 0.83 -0.30; Al(s) 3.91 -0.42 -0.17"}, "notes_on_the_results": {"doubts": ["It moves an atom of the slab by 0.83 Å, so it doesn't simply lie on the face as that was cut."]}, "run_times": ["a search for a fragment's poses with the learned potential PET-MAD (84 atoms): 952 s on 16 vCPUs (Intel Xeon).", "relaxations with a learned potential, and not DFT (84 atoms): 29 s on one shared H100.", "rev-vdW-DF2 relaxation of a slab, 6 runs (72 to 84 atoms): 53 to 233 s each on 16 vCPUs (AMD EPYC, Intel Xeon).", "rev-vdW-DF2 single point on a slab, with a search for lower electronic states, 3 runs (72 to 84 atoms): 18 to 330 s each on 16 vCPUs (AMD EPYC, Intel Xeon).", "r²SCAN+rVV10 single point on a slab, with a search for lower electronic states, 2 runs (72 to 84 atoms): 152 to 193 s each on 16 vCPUs (Intel Xeon).", "optB88-vdW single point on a slab, with a search for lower electronic states, 2 runs (72 to 84 atoms): 28 to 42 s each on 16 vCPUs (AMD EPYC).", "RPBE single point on a slab, with a search for lower electronic states, 2 runs (72 to 84 atoms): 21 to 55 s each on 16 vCPUs (AMD EPYC, Intel Xeon).", "rev-vdW-DF2 force constants of an adsorbate by finite differences in the DFT code, 2 runs (84 atoms): 405 to 579 s each on 16 vCPUs (AMD EPYC)."]}